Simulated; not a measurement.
{"formula": "PbCd(CO3)2", "space_group": "R-3", "property": "effective masses", "method": {"name": "r²SCAN without spin–orbit coupling or phonons, as the bare bands' conductivity masses, averaged over each edge's carriers at 300 K", "program": "The DFT code and BoltzTraP2 26.3.1", "known_error": "Without spin–orbit coupling, masses in compounds of Tl, Pb, Bi, Po or At can be far off, and in our tests on two lead chalcogenides were about four times the measured ones or more."}, "notes": ["A carrier's mass is the harmonic mean over directions.", "The distance to the next band is the least at one k-point, among the states within 0.1 eV of the edge.", "Spin–orbit coupling on its heavy atoms can change the masses markedly.", "Coordinates of k are in the reciprocal axes of the conventional cell.", "The remaining notes are on the crystal's structure and ground state.", "The gap in r²SCAN is typically 20 to 30% too narrow, by our tests.", "With spin–orbit coupling a gap in r²SCAN is usually too narrow, so it needn't be nearer the real one than the gap without."], "values": {"electron_mass_mₑ": 0.64, "electron_masses_by_direction_mₑ": {"in the ab plane": 0.5, "along c": 1.4}, "electron_density_of_states_mass_mₑ": 0.68, "effective_density_of_conduction_states_at_300_K_per_cm3": 1.4e+19, "conduction_bottom_at": "zone-boundary point k = (0, 0, 1.5)", "distance_to_the_next_conduction_band_eV": 1.22, "hole_mass_mₑ": 2.5, "hole_masses_by_direction_mₑ": {"in the ab plane": 2.7, "along c": 2.2}, "hole_density_of_states_mass_mₑ": 11, "effective_density_of_valence_states_at_300_K_per_cm3": 8.8e+20, "valence_top_at": "near k = (0, 0.37, 1.31)", "distance_to_the_next_valence_band_eV": 0.35}, "structure": {"cell": {"a": 5.103, "c": 17.366}, "sites": [["Pb", "3a", 0, 0, 0], ["Cd", "3b", 0, 0, 0.5], ["C", "6c", 0, 0, 0.2436], ["O", "18f", 0.031, 0.2663, 0.2447]], "relaxed_in": "r²SCAN", "starting_structure": "a calculated one, made by putting other elements into a structure from the Materials Project or the Crystallography Open Database and relaxing it with the learned potential PET-OMat"}, "ground_state": {"method": "r²SCAN", "program": "dft", "energy_above_hull_meV_per_atom": 17, "magnetic_order": "none"}, "run_times": {"this_property": ["r²SCAN single point with band energies, 2 runs (10 atoms, 81 k-points): 4 s (bands at 1 k-point) and 8 s (bands at 78 k-points) on 4 vCPUs (AMD EPYC).", "r²SCAN single point with band energies, 4 runs (10 atoms, 81 k-points): from 6 s to 17 s (both of those: bands at 320 k-points) on 16 vCPUs (Intel Xeon), summing to 45 s.", "BoltzTraP2, band interpolation and Boltzmann transport (10 atoms, 3 bands, 599 irreducible k-points): 10 s on 4 vCPUs (AMD EPYC).", "Together these used 13 vCPU-minutes."]}}